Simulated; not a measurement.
{"formula": "Ca8PtSn2", "space_group": "C2/m", "property": "electric field gradients and quadrupole couplings", "method": {"name": "r²SCAN", "program": "dft", "known_error": "These runs use's own PAW data, which differ from the ground state's."}, "notes": ["The gradients are for atoms at rest. Vzz is the tensor's principal value of largest size. A coupling is the size of eQVzz/h, for the isotope's tabulated quadrupole moment Q (Stone, IAEA, INDC(NDS)-0833, 2021). A site's number counts its element's sites in the structure's order.", "Spin–orbit coupling is left out, which can move the gradients at and beside Pt and Sn. In our tests it moved some heavy elements' by next to nothing, and Bi's in Bi₂Se₃ by over half.", "We haven't compared a gradient at Pt with measurement, so the known error doesn't cover it."], "caution": "Some of these results are doubtful; see the notes after them.", "structure": {"cell": {"a": 18.846, "b": 5.312, "c": 7.197, "beta": 109.09}, "sites": [["Ca", "4i", 0.0952, 0, 0.4154], ["Ca", "4i", 0.1473, 0, 0.9405], ["Ca", "4i", 0.2941, 0, 0.7183], ["Ca", "4i", 0.4788, 0, 0.2045], ["Pt", "2a", 0, 0, 0], ["Sn", "4i", 0.3161, 0, 0.2949]], "relaxed_in": "r²SCAN", "starting_structure": "a calculated one from the Alexandria database"}, "values": {"sites": {"Ca1": {"Vzz_1e21_V_per_m2": -2.66, "asymmetry": 0.03, "isotope": "43Ca", "quadrupole_coupling_size_MHz": 2.62, "highest_NQR_line_MHz": 0.562}, "Ca2": {"Vzz_1e21_V_per_m2": -2.7, "asymmetry": 0.09, "isotope": "43Ca", "quadrupole_coupling_size_MHz": 2.66, "highest_NQR_line_MHz": 0.569}, "Ca3": {"Vzz_1e21_V_per_m2": 0.67, "asymmetry": 0.88, "isotope": "43Ca", "quadrupole_coupling_size_MHz": 0.657, "highest_NQR_line_MHz": 0.129}, "Ca4": {"Vzz_1e21_V_per_m2": 2.77, "asymmetry": 0.34, "isotope": "43Ca", "quadrupole_coupling_size_MHz": 2.73, "highest_NQR_line_MHz": 0.578}, "Pt": {"Vzz_1e21_V_per_m2": 4.83, "asymmetry": 0.02, "Vzz_axis": "at 19° to its shortest bond (to Ca)"}, "Sn": {"Vzz_1e21_V_per_m2": 6.35, "asymmetry": 0.91}}}, "ground_state": {"method": "r²SCAN", "program": "dft", "energy_above_hull_meV_per_atom": 53, "magnetic_order": "none"}, "notes_on_the_results": {"notes": ["By Löwdin's projections in the DFT code, Pt's d orbitals hold 9.12 electrons, and dxy + dx²−y² − (dxz + dyz)/2 − dz² is 0.00, with z along the axis of Vzz. These counts move charge from anions to cations, so they compare only between sites with like neighbours, and to about 0.03 electron. A positive imbalance makes Vzz more positive, but uneven p orbitals, which aren't counted, often outweigh it.", "The gradient at Pt is what is left of large parts that cancel.", "At Ca1, Ca2, Ca3, Ca4 and Sn, a coarser mesh of k-points may change the gradient by up to a quarter, or by 0.04 × 10²¹ V/m² where it is small.", "Where the asymmetry is near 1, Vzz's sign and axis say little."]}, "run_times": {"this_property": ["r²SCAN single point with electric field gradients (11 atoms, 576 k-points): 2.4 min on 4 vCPUs (Intel Xeon).", "r²SCAN single point with electric field gradients on a coarser k-mesh as a check (11 atoms, 315 k-points): 1.7 min on 4 vCPUs (Intel Xeon).", "r²SCAN single point (11 atoms, 315 k-points): 18 s on 16 vCPUs (AMD EPYC).", "Together these used 21 vCPU-minutes."]}}